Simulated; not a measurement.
{"formula": "CaCuSb", "space_group": "P6_3/mmc", "property": "point defect", "of": {"defect": "Sb vacancy"}, "method": {"name": "HSE06 supercell at one k-point, with the atoms held where r²SCAN left them after a search in PBEsol, and corrected for its size", "program": "VASP 6.6.1, with our DFT code for the band gap and the permittivities, our DFT code for the step to the valence-band top, and pydefect 0.10.1 for the correction", "known_error": "Seven anion vacancies' levels were 0.5 eV from measured ones on average; those tests had no host whose gap r²SCAN closes. Any check of this hybrid's levels against measurement, here or in the notes, used r²SCAN's step from the supercell's highest filled level to the valence-band top. None was repeated with the hybrid's own step, which is used here. That step is calculated in our DFT code, and is taken to be the same in VASP."}, "notes": ["Charges from +3 to −3 were calculated, in a supercell of 48 atoms whose images lie 11.3 Å apart. There, at one mean-value k-point, away from Γ, VASP relaxed 20 defect structures with PBEsol, and then, with r²SCAN, the best at each charge that the defect held. A relaxation stops, often at its first step in the second functional, once it is predicted to gain under 4 meV more in the first or 8 meV in the second, and that gain is counted. One that runs out of steps may have up to 50 meV left. The size correction (after Kumagai and Oba) uses a static permittivity of 18 to 24 by axis, from our DFT code's perturbation theory with r²SCAN. That functional gives this crystal next to no gap, so the permittivity is a rough one, from a coarse k-mesh that avoids the points of high symmetry, and with the response to a field in HSE06."], "caution": "Some of these results are doubtful; see the notes after them.", "values": {"host_band_gap_eV": 0.29, "stable_charges": [0, -1, -2], "further_charges_may_be_stable": true, "transition_levels": [{"charges": "0/-1", "above_valence_band_eV": null, "below_conduction_band_eV": null}, {"charges": "-1/-2", "above_valence_band_eV": 0.2, "below_conduction_band_eV": 0.09}]}, "structure": {"cell": {"a": 4.432, "c": 8.241}, "sites": [["Ca", "2a", 0, 0, 0], ["Cu", "2c", "1/3", "2/3", 0.25], ["Sb", "2d", "1/3", "2/3", 0.75]], "relaxed_in": "r²SCAN", "starting_structure": "a measured one from the Crystallography Open Database"}, "ground_state": {"method": "r²SCAN", "program": "our DFT code", "energy_above_hull_meV_per_atom": 0, "magnetic_order": "none"}, "notes_on_the_results": {"notes": ["VASP then ran HSE06 on four of the defect's structures and on the perfect cell, with the atoms held. Those are the states that were stable in r²SCAN or might become so, and the hybrid hasn't tested any other charge. The valence-band top is the perfect cell's highest level, moved by HSE06's own step from its k-point to the true top, and the gap of 0.3 eV is HSE06's by our DFT code. Spin–orbit coupling is left out, and may narrow that gap by up to a few tenths of an eV. The step from the perfect cell's highest filled level to the valence-band top is 0.74 eV, by two HSE06 runs in our DFT code on r²SCAN's structures: the perfect supercell at its one k-point, and the crystal's own cell on a k-mesh. Having only one k-point shifts that level, usually downwards through the exact exchange, and counting the step from it cancels that error.", "As the Fermi level rises through the gap, the defect's charge goes from 0 to −1, then −2. (0/−1) isn't settled: at a charge of 0, not every starting structure settled in the search for a distortion that traps its hole. (−1/−2) lies 0.20 eV above the valence-band top and 0.09 eV below the conduction-band bottom. It isn't known whether the defect can turn positive.", "Counting from the valence-band top, the study from r²SCAN's energies, in the same gap, has (0/−1) not settled; (−1/−2) at 0.17 eV.", "At a charge of −1, one Cu atom nearby moves 2.7 Å, into the empty site, and then has 2 Cu at 2.38 Å and 6 Ca at 2.99 to 3.31 Å. At a charge of −2, with one unpaired electron, one Cu atom nearby moves 2.7 Å, into the empty site, and then has 2 Cu at 2.38 Å and 6 Ca at 2.97 to 3.25 Å.", "That near the conduction-band bottom, and at so high a charge, (−1/−2) may not lie in the gap at all, given the error of the correction for the cell's size.", "These further numbers aren't settled. By HSE06's own states, at 0, −1, −2 and −3, (0/−1) lies 0.17 eV inside the valence band.", "At a charge of −1 and −2 it has in effect become Cu on Sb's site beside a vacancy of Cu. No barrier to that change was calculated, so a plain vacancy may persist, with other levels. Only the nearest neighbours are listed, so longer bonds may be left out.", "The remaining notes are on the crystal's structure and ground state.", "The ground state's bands, in r²SCAN, touch or overlap only slightly, and that functional can close a real gap."]}, "run_times": {"this_property": ["Our DFT code, r²SCAN single point (6 atoms, 75 k-points): 5 s on 4 vCPUs (AMD EPYC).", "Our DFT code, HSE06 single point with band energies (6 atoms, 144 k-points, bands at 1 k-point): 30 s on 16 vCPUs (AMD EPYC).", "Our DFT code, r²SCAN single point with band energies (6 atoms, 196 k-points, bands at 4 k-points): 7 s on 4 vCPUs (AMD EPYC).", "Our DFT code, r²SCAN DFPT permittivity and Born charges with their ground state, stopped by an error (6 atoms, 75 k-points): 73 s on 16 vCPUs (AMD EPYC).", "Our DFT code, HSE06 DFPT permittivity and Born charges with their ground state (6 atoms, 75 k-points): 12 min on 16 vCPUs (AMD EPYC).", "Our DFT code, r²SCAN DFPT Γ-point phonons with their ground state (6 atoms, 75 k-points): 8.6 min on 4 vCPUs (AMD EPYC).", "pydefect, finite-size charge corrections, 25 runs: 2 to 4 s each on 4 vCPUs, summing to 64 s.", "Our DFT code, HSE06 single point of the perfect supercell for the step to the valence-band top (48 atoms, 1 k-point): 13 s on 16 vCPUs (Intel Xeon).", "Our DFT code, HSE06 single point with band edges for the step to the valence-band top (6 atoms, 147 k-points): 8 s on 16 vCPUs (Intel Xeon).", "Its runs, timed or not, include those on the perfect crystal, and the semilocal search for the defect's structures."]}}